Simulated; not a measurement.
{"film": "amorphous In–Ga–Zn oxide (In:Ga:Zn = 3:1:1)", "defect": "an oxygen vacancy", "method": "Plane-wave PAW DFT in VASP 6.6.1, with the potentials In_d, Ga_d_GW, Zn, O and H, at 450 eV, in a periodic amorphous cell of about 72 metal atoms, made self-consistent at the one k-point (¼, ¼, ¼). Each run begins with a rough one in PBEsol, which in a charged cell gives a BRMIX warning, as it starts from neutral atoms. Every run is a single point at a structure that r²SCAN relaxed in our DFT code, in a cell that a learned potential had quenched. A defect's structure is a minimum from a search about one site. It needn't be the lowest there, nor its charge the stable one. The cell has one defect for about 100 O, and a uniform background cancels any charge. Its O are matched to the perfect film's by the least movement, which also names any vacant site, and a distance from the defect is from the nearest of that site and its H. The O K edge is the absorption of X-rays by one O's 1s electron, in the dipole approximation, as the mean of three polarisations. The cell is made self-consistent, without spin, with a whole 1s electron or half of one taken from that O and from the cell, in the meta-GGA r²SCAN or LAK. With that density held, the empty levels are found at four special k-points. A line's energy is its level, plus the cost in total energy of the whole hole in the same functional, plus one constant for each method, which puts crystalline ZnO's highest peak at 537.6 eV, the median of seven published spectra, which span 1.1 eV. Lines are Gaussians, 1 eV wide at half height, and there are no vibrations or excitations of a second electron. Everything is for 528 to 548 eV. The edge is where the cross-section first reaches 0.25 Mb, the mean energy is weighted by it, and a peak is a maximum that stands out by 3% of the highest. An initial-state shift is the depth of r²SCAN's 1s level with no hole, less the mean in the perfect cell. For that, the levels of the half of the atoms that lie furthest from the defect are aligned with the perfect cell's. The O is the hydroxyl's, or at a vacancy the one within 4 Å whose level the vacancy changes most, up or down. It's compared with the O at the same site of the perfect film. A film's spectrum would be the mean over all its O. In, Ga and Zn count as bonded to O within 2.65, 2.35 and 2.5 Å, and to H within 2.45, 2.2 and 2.25, and H to O within 1.3.", "film's_making": "The film is modelled by 8 cubic, periodic and stoichiometric cells of 168 atoms, with no surface and no hydrogen of their own. A learned potential cooled each from a melt, at 10 K/ps from 1,900 to 700 K, at no pressure. r²SCAN relaxed the cells to zero pressure, though a cube keeps a shear stress of about 1 GPa, and aged them: it put a vacancy (neutral, and +2) or a proton at each O, or a hydride beside each metal atom, relaxed, undid that and relaxed again, and kept any form that was over 0.04 eV lower with no O–O or metal–metal bond. A wider search can still find lower ones. A sputtered or ALD film isn't made so, and its structure may differ.", "known_errors": "At three sites in r²SCAN with a whole hole, a 3×3×3 mesh in place of the four k-points changed the cross-section by 1% on average, and moved the edge and peaks by at most 0.1 eV, though a faint peak can come or go. No larger cell was tried, and no second code has repeated a spectrum.", "lab_check": "Six measured peaks of crystalline β-Ga₂O₃, In₂O₃ and Mg(OH)₂ were compared with our nearest ones. On the scale that we had fixed beforehand, from the highest peaks of ZnO and MgO, r²SCAN's with a whole hole were 1.0 eV off on average, or 30% of the peaks' spacing, which misses our bar of 15%. That matched different peaks of MgO, so after seeing the spectra we set the scale here on ZnO alone. On it the miss is 0.5 eV (15%) with a whole hole in either functional, which is no fresh test. Half a hole does as well on the oxides, but gives no separate first peak in the hydroxide. The heights weren't checked, and we found no measured spectrum of a film like these or of a defect.", "series": "O K edges: oxygen vacancies in amorphous In–Ga–Zn oxide (In:Ga:Zn = 3:1:1)", "cell": {"name": "cell 7, site 151", "atoms_with_no_defect": "In42 Ga14 Zn14 O98", "side_Å": 12.91, "film's_density_g/cm³": 6.27}, "charge": "0", "metals_about_the_vacant_site_in_the_perfect_film": "In4", "atoms_within_4_Å_of_the_defect_or_described_below,_by_their_numbers_in_this_cell,_xyz_in_Å": "the vacant site: 0.00 0.00 0.00; In 5: 1.02 0.00 -1.55; In 11: -0.05 -2.24 0.66; In 26: -0.91 2.03 1.31; In 7: -2.43 -0.14 -0.94; O 150: -1.93 -1.84 0.04; O 80: -0.99 0.72 -2.42; O 106: 1.07 1.63 1.93; In 20: 2.45 0.07 1.43; O 156: 1.46 -1.61 1.83; O 153: -2.60 1.10 0.69; O 139: 0.22 3.01 -0.28; O 144: 3.06 -0.77 -0.56; Zn 69: -0.33 2.75 -2.16; O 145: 1.36 -1.71 -2.83; O 142: 1.91 1.66 -2.53; O 143: 1.17 -3.68 -0.31; In 31: 2.15 3.26 0.70; O 85: 3.59 1.66 0.54", "about_this_form": ["In r²SCAN this form's highest filled level lies over the conduction edge or within 0.3 eV of it, so in a larger cell the band may take its electrons."], "O": "atom 150", "is": "the most changed O within 4 Å", "neighbours_(and_how_many_O_each_metal_has)": "Ga at 1.90 Å (5 O), In at 2.01 Å (4 O), In at 2.03 Å (5 O)", "from_the_defect_Å": 2.67, "in_the_perfect_film": "Ga at 1.87 Å (5 O), In at 2.03 Å (5 O), In at 2.03 Å (6 O)", "moved_from_there_Å": 0.15, "initial-state_shift_in_r²SCAN_eV": 0.0, "of_which_the_change_from_the_perfect_film_eV": 0.27, "absorption_in_the_perfect_film": {"cross-section_in_Mb_at_every_0.5_eV_from_528_eV": {"r²SCAN, whole hole": "0.00 0.00 0.00 0.00 0.01 0.04 0.11 0.20 0.36 0.58 0.73 0.76 0.71 0.65 0.58 0.56 0.57 0.59 0.63 0.63 0.60 0.67 0.82 0.86 0.87 0.86 0.73 0.53 0.44 0.43 0.45 0.45 0.39 0.35 0.34 0.34 0.36 0.38 0.38 0.33 0.31", "r²SCAN, half a hole": "0.00 0.00 0.00 0.01 0.03 0.07 0.14 0.22 0.35 0.53 0.73 0.85 0.81 0.66 0.63 0.64 0.62 0.64 0.65 0.61 0.63 0.77 0.87 0.89 0.98 1.11 1.01 0.74 0.61 0.60 0.61 0.56 0.47 0.42 0.40 0.41 0.45 0.45 0.40 0.37 0.36", "LAK, whole hole": "0.00 0.00 0.00 0.00 0.01 0.05 0.12 0.22 0.39 0.59 0.70 0.71 0.68 0.65 0.57 0.54 0.56 0.58 0.61 0.61 0.58 0.66 0.80 0.83 0.81 0.80 0.69 0.52 0.43 0.42 0.44 0.44 0.40 0.36 0.34 0.35 0.36 0.37 0.35 0.31 0.29"}, "peaks_in_eV_(and_Mb)": {"r²SCAN, whole hole": "533.3 (0.76), 537.2 (0.64), 540.2 (0.87), 543.2 (0.46), 546.7 (0.39)", "r²SCAN, half a hole": "533.6 (0.86), 536.8 (0.65), 540.6 (1.12), 546.3 (0.46)", "LAK, whole hole": "533.2 (0.71), 537.3 (0.62), 539.3 (0.83), 546.5 (0.37)"}, "edge_eV": {"r²SCAN, whole hole": 531.68, "r²SCAN, half a hole": 531.64, "LAK, whole hole": 531.6}, "mean_energy_eV": {"r²SCAN, whole hole": 538.9, "r²SCAN, half a hole": 539.14, "LAK, whole hole": 538.86}}, "absorption_with_the_defect": {"cross-section_in_Mb_at_every_0.5_eV_from_528_eV": {"r²SCAN, whole hole": "0.00 0.00 0.00 0.00 0.01 0.04 0.13 0.34 0.56 0.58 0.55 0.59 0.62 0.58 0.55 0.61 0.68 0.69 0.64 0.59 0.59 0.66 0.79 0.87 0.88 0.79 0.63 0.51 0.45 0.41 0.41 0.41 0.39 0.35 0.34 0.36 0.38 0.39 0.38 0.36 0.36", "r²SCAN, half a hole": "0.00 0.00 0.00 0.01 0.05 0.10 0.23 0.46 0.61 0.61 0.62 0.65 0.62 0.58 0.62 0.69 0.74 0.73 0.66 0.61 0.61 0.75 0.88 0.97 1.05 1.03 0.86 0.69 0.58 0.55 0.53 0.50 0.45 0.40 0.41 0.44 0.45 0.44 0.42 0.42 0.41", "LAK, whole hole": "0.00 0.00 0.00 0.00 0.01 0.05 0.16 0.37 0.55 0.55 0.54 0.58 0.60 0.56 0.54 0.61 0.68 0.67 0.62 0.56 0.57 0.65 0.77 0.83 0.83 0.74 0.60 0.49 0.44 0.40 0.39 0.40 0.39 0.35 0.34 0.37 0.38 0.37 0.36 0.35 0.34"}, "peaks_in_eV_(and_Mb)": {"r²SCAN, whole hole": "532.3 (0.60), 533.9 (0.62), 536.3 (0.69), 539.8 (0.88), 546.7 (0.39)", "r²SCAN, half a hole": "533.5 (0.65), 536.1 (0.75), 540.2 (1.06), 546.2 (0.45)", "LAK, whole hole": "532.2 (0.57), 533.9 (0.60), 536.2 (0.68), 539.8 (0.84), 545.8 (0.38)"}, "edge_eV": {"r²SCAN, whole hole": 531.32, "r²SCAN, half a hole": 531.06, "LAK, whole hole": 531.24}, "mean_energy_eV": {"r²SCAN, whole hole": 538.88, "r²SCAN, half a hole": 538.98, "LAK, whole hole": 538.85}}, "change_from_the_perfect_film_eV": {"edge": {"r²SCAN, whole hole": -0.36, "r²SCAN, half a hole": -0.57, "LAK, whole hole": -0.36}, "mean energy": {"r²SCAN, whole hole": -0.02, "r²SCAN, half a hole": -0.16, "LAK, whole hole": -0.01}}, "run_times": ["r²SCAN ground state, with core levels and field gradients, in VASP, 2 runs (167 to 168 atoms): 556 to 625 s each on 16 vCPUs (Intel Xeon).", "r²SCAN single point with a core hole, and its absorption at that density, in VASP, 2 runs (167 to 168 atoms): 1,376 to 2,998 s each on 16 vCPUs (AMD EPYC).", "r²SCAN single point with half a core hole, and its absorption at that density, in VASP, 2 runs (167 to 168 atoms): 1,309 to 3,629 s each on 16 vCPUs (AMD EPYC).", "LAK single point with a core hole, and its absorption at that density, in VASP, 2 runs (167 to 168 atoms): 2,476 to 2,644 s each on 16 vCPUs (AMD EPYC, Intel Xeon).", "LAK ground state, with core levels and field gradients, in VASP, 2 runs (167 to 168 atoms): 686 to 808 s each on 16 vCPUs (AMD EPYC)."]}